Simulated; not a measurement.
{"formula": "AgAlSe2", "space_group": "I-42d", "property": "the gap's shift by zero-point motion and by warming, and its slope", "method": {"name": "the gap with temperature, starting from the crystal as relaxed in r²SCAN", "program": "VASP 6.6.1; our DFT code; the learned potential PET-OMAD; the learned potential PET-MAD", "settings": {"functional": "r2SCAN"}, "run_in": "r²SCAN", "by_quantity": ["band gap: r²SCAN's gap plus its shift to 300 K, by r²SCAN's harmonic phonons, and in part a learned potential's expansion of a structure that it relaxed and DFT didn't", "slope of the gap with temperature, zero-point shift of the gap: r²SCAN's harmonic phonons, and in part a learned potential's expansion of a structure that it relaxed and DFT didn't"], "in_general": "Second-order perturbation theory (Allen, Heine and Cardona, non-adiabatic) shifts the ground state's band edges by PBEsol's or r²SCAN's harmonic phonons, corrected for long polar waves. Thermal expansion comes from a learned potential, which relaxes the crystal itself, and its effect from the ground state's method. Anharmonicity, spin–orbit coupling and excitons are omitted. PBE's zero-point shifts mostly lie within 25% of measured ones (Miglio and others, 2020), and slopes are usually too gentle. A run that names no functional takes r²SCAN where the tool allows that for the crystal, and otherwise PBEsol. In our tests on 15 crystals, r²SCAN's zero-point shifts were 40% over measured ones at the median. PBEsol's shifts are ABINIT's or Quantum ESPRESSO 7.5's, with our own pseudopotentials. r²SCAN's are VASP's, from displaced supercells. Our scripts join the sums and work out α, the expansion, supercells' force constants and, outside ABINIT, the longest waves."}, "caution": "Some of these results are doubtful; see the notes after them.", "values": {"zero-point_shift_of_the_gap_with_r²SCAN's_phonons_in_meV": -89, "shift_of_the_gap_at_300_K_from_the_static_crystal's_with_r²SCAN's_phonons_in_meV": -144, "change_of_the_gap_with_temperature_near_300_K_with_r²SCAN's_phonons_in_meV/K": -0.325, "change_of_the_gap_with_temperature_near_300_K_at_a_fixed_lattice_with_r²SCAN's_phonons_in_meV/K": -0.26, "zero-point_shift_of_the_gap_at_a_fixed_lattice_with_r²SCAN's_phonons_in_meV": -73, "shift_of_the_gap_at_300_K_at_a_fixed_lattice_with_r²SCAN's_phonons_in_meV": -118, "band_gap_at_300_K_with_r²SCAN's_phonons_in_eV": 1.64, "Fröhlich_coupling_α_of_the_more_strongly_coupled_carrier_with_r²SCAN's_phonons": 0.9}, "structure": {"cell": {"a": 6, "c": 10.939}, "sites": [["Ag", "4a", 0, 0, 0], ["Al", "4b", 0, 0, 0.5], ["Se", "8d", 0.2876, 0.25, 0.125]], "relaxed_in": "r²SCAN", "starting_structure": "a measured one from the Crystallography Open Database"}, "notes_on_the_results": {"notes": ["The gap with temperature, by the non-adiabatic theory of Allen, Heine and Cardona in VASP, with r²SCAN's electrons and harmonic phonons in the ground state's own cell. Between the ground state's band edges this calculation has a gap of 1.76 eV.", "At a fixed lattice, zero-point motion moves the valence edge (at Γ) by +45 meV and the conduction edge (at Γ) by −28, and so the gap by −73. At 300 K these are +61, −56 and −118 meV.", "For comparison, the long-range field of polar phonons alone would bind a hole by 28 meV (α = 0.9, with ⟨√m⟩² = 0.8 electron masses), and an electron by 13 meV (α = 0.4, with ⟨√m⟩² = 0.16 electron masses). That is Fröhlich's αħω, with ε∞ = 6.1, ε₀ = 8.5 and a mean polar phonon of 31 meV. The Born charges and ε∞ are by perturbation theory in our DFT code, with r²SCAN.", "The phonons' mean energy is 21 meV. The atoms' root mean square displacements along one axis at 0 and 300 K are, in pm: Al 5.3 and 10.9; Se 4.5 and 12.0; Ag 5.6 and 17.9.", "The thermal expansion is by the quasi-harmonic approximation to first order, in the learned potential PET-OMAD, on a structure that the potential relaxed and DFT didn't. Put on the ground state's own cell, it changes the volume by +0.48% at 0 K and +0.82% at 300 K, by which temperature it has changed a by +0.49% and c by −0.17%. In r²SCAN that moves the gap by −16 and −26 meV, with a slope of −0.065 meV/K near 300 K. A second learned potential, PET-MAD, gives its own expansion, likewise of a structure that it relaxed, by which the gap in r²SCAN moves by −14 and −20 meV, with a slope of −0.049 meV/K. Such potentials' expansions are typically 10 to 20% off measurement, and they often err on which axis expands more.", "In all, the gap lies −89 meV from the static crystal's at 0 K, and −144 meV at 300 K. Near 300 K it changes by −0.325 meV/K: −0.260 by vibrations and −0.065 by expansion. With r²SCAN's static gap of 1.79 eV, that leaves 1.64 eV at 300 K.", "The phonons were calculated in one supercell, of 64 atoms and with one wave vector for its electrons, and interpolated to a mesh of 18×18×18, with a correction for longer polar waves. Halving that mesh moves the shifts at 0 and 300 K by 8 and 5 meV, and the slope by 0.06 meV/K. The interpolation has the atoms' dipoles but not their quadrupoles, which overstates the piezoelectric coupling to sound, and can steepen the gap's fall by a few hundredths of a meV/K."], "on_the_method": {"caveats": ["A second learned potential, PET-MAD, gives its own expansion, likewise of a structure that it relaxed, by which the gap in r²SCAN moves by −14 and −20 meV, with a slope of −0.049 meV/K. Such potentials' expansions are typically 10 to 20% off measurement, and they often err on which axis expands more."]}}, "run_times": {"this_calculation": ["Our DFT code, r²SCAN single point, 8 runs (8 atoms): from 6 s (75 k-points) to 9 s (200 k-points) on 4 vCPUs (AMD EPYC), summing to 68 s.", "Our DFT code, r²SCAN DFPT permittivity and Born charges with their ground state (8 atoms, 75 k-points, 75-point k-mesh for the density and further k-points of its own for the field's response): 45 s on 4 vCPUs (AMD EPYC).", "The learned potential PET-OMAD, relaxation, and quasi-harmonic phonons in supercells (8-atom unit cell): 89 s on 4 vCPUs (Intel Xeon).", "Our DFT code, r²SCAN single point with band energies, 10 runs (8 atoms, 75 k-points): from 5 s (bands at 7 k-points) to 10 s (bands at 37 k-points) on 4 vCPUs (AMD EPYC), summing to 83 s.", "The learned potential PET-MAD, relaxation, and quasi-harmonic phonons in supercells (8-atom unit cell): 2.9 min on 4 vCPUs (Intel Xeon)."]}}